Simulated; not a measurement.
{"formula": "Nb4CoGe", "space_group": "P4/mcc", "property": "plasma frequency and Fermi velocity", "method": {"name": "r²SCAN", "program": "The DFT code and BoltzTraP2 26.3.1", "known_error": "In our tests on 28 metals, its plasma frequencies missed the measured ones by 13% in the median and were mostly too high, most of all in the magnets Fe and FeSn, at 1.7 and 2.6 times the measured."}, "notes": ["BoltzTraP2 interpolated the bands from 273 irreducible k-points. The sums over the Fermi surface are at 300 K, without spin–orbit coupling. The plasma frequency is Drude's, unscreened. All electrons are taken to have one mean free path λ, which isn't calculated. Correlations that make electrons heavier are left out.", "The remaining notes are on the crystal's structure and ground state.", "r²SCAN puts the magnetic metals Cr, Fe and Co too low in energy beside many of their compounds, so one that has been made can seem unstable, most of all where that element is among its competing phases."], "values": {"plasma_frequency_eV": 2.27, "rms_fermi_velocity_1e5_m_per_s": 2.0, "resistivity_times_mean_free_path_1e-16_ohm_m2": 21.2, "lowest_plasma_frequency_eV": 2.17, "highest_plasma_frequency_eV": 2.45, "resistivity_times_mean_free_path_along_best_axis_1e-16_ohm_m2": 19.6, "resistivity_times_mean_free_path_along_worst_axis_1e-16_ohm_m2": 22.1}, "structure": {"cell": {"a": 6.22, "c": 5.061}, "sites": [["Nb", "8m", 0.1465, 0.3302, 0], ["Co", "2a", 0, 0, 0.25], ["Ge", "2c", 0.5, 0.5, 0.25]], "relaxed_in": "r²SCAN", "starting_structure": "a calculated one, made by putting other elements into a structure from the Materials Project or the Crystallography Open Database and relaxing it with the learned potential PET-OMat"}, "ground_state": {"method": "r²SCAN", "program": "dft", "energy_above_hull_meV_per_atom": 34, "magnetic_order": "none"}, "notes_on_the_results": {"notes": ["The plasma frequency is 2.17 eV in the ab plane and 2.45 along c, with a root mean square of 2.27. On their own k-mesh, these sums have 0.80 states per eV and atom at the Fermi level.", "The resistivity times λ is 22.1 × 10⁻¹⁶ Ω m² in the ab plane and 19.6 along c, with a harmonic mean of 21.2."]}, "run_times": {"this_property": ["r²SCAN single point with band energies (12 atoms, 250 k-points, bands at 48 k-points): 27 s on 4 vCPUs (AMD EPYC).", "r²SCAN single point with band energies, 4 runs (12 atoms, 250 k-points): from 9 s (bands at 115 k-points) to 21 s (bands at 320 k-points) on 16 vCPUs (AMD EPYC), summing to 60 s.", "BoltzTraP2, band interpolation and Boltzmann transport, 3 runs (12 atoms): from 3 s (9 bands, 48 irreducible k-points) to 4 s (10 bands, 273 irreducible k-points) on 4 vCPUs (AMD EPYC), summing to 10 s.", "Together these used 18 vCPU-minutes."]}}